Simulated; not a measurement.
{"material": "amorphous Ge₄₇As₁₆Se₃₇", "nominal_atomic_percent": {"As": 16.0, "Ge": 47.0, "Se": 37.0}, "how_its_cells_were_made": "A learned potential (a NEP) cooled 6 melts of about 100 atoms (starting temperature 1200 K) at 0.7 K/ps, under 0.3 GPa, and another, PET-MAD, annealed them. VASP, in r²SCAN+rVV10 without spin, then relaxed each glass's atoms and volume at 0 K. The melts were cooled under a load, which was chosen to bring six trial glasses near their measured densities. So fast a quench leaves more disorder than a real glass has, and the composition may really crystallise or unmix.", "cell": "Number 5 of 6. One cell's values scatter about the glass's.", "atoms_in_the_cell": {"As": 16, "Ge": 47, "Se": 37}, "structure": {"method": "A learned potential's quench, last relaxed in r²SCAN+rVV10 by our DFT code.", "cubic_cell_side_angstrom": 13.788, "positions_angstrom": {"As": [[3.92, 3.53, 5.25], [12.65, 8.47, 11.51], [9.89, 3.79, 12.8], [5.41, 3.54, 11.09], [13.72, 2.01, 5.81], [0.46, 5.58, 5.52], [10.56, 5.43, 9.89], [8.27, 11.62, 4.49], [9.39, 11.94, 6.69], [2.96, 2.51, 3.2], [8.9, 13.67, 3.24], [11.35, 0.01, 3.52], [8.47, 1.46, 5.12], [12.79, 5.57, 0.79], [8.98, 1.95, 11.32], [2.67, 0.1, 3.44]], "Ge": [[1.64, 0.3, 10.71], [1.99, 8.07, 0.34], [7.04, 12.31, 7.4], [1.02, 4.15, 1.73], [7.6, 6.88, 4.59], [6.95, 3.24, 1.8], [3.48, 8.76, 2.52], [5.08, 10.92, 4.34], [6.71, 7.26, 9.08], [3.62, 8.69, 11.18], [6.33, 5.85, 11.2], [8.55, 5.64, 8.38], [13.45, 7.24, 2.45], [9.82, 10.26, 3.16], [13.48, 3.72, 3.92], [1.65, 6.0, 3.4], [9.63, 9.49, 7.29], [6.39, 0.4, 5.86], [10.41, 7.7, 10.86], [11.3, 1.08, 11.04], [1.63, 0.25, 5.66], [2.25, 7.23, 9.67], [0.23, 6.82, 12.85], [3.26, 4.02, 12.13], [4.57, 2.57, 1.24], [5.67, 10.33, 6.64], [12.81, 11.49, 10.64], [5.0, 13.33, 3.95], [11.81, 12.45, 1.48], [3.33, 9.28, 6.87], [9.01, 2.32, 0.8], [5.56, 11.94, 11.02], [8.13, 5.53, 12.89], [5.44, 3.53, 8.63], [3.39, 0.56, 0.11], [0.26, 1.65, 8.79], [11.66, 7.8, 4.15], [11.21, 7.45, 6.65], [13.63, 7.82, 9.42], [0.0, 11.23, 2.57], [1.7, 3.63, 6.33], [2.87, 6.67, 7.28], [4.74, 1.88, 6.86], [4.86, 11.51, 0.85], [11.03, 2.06, 2.23], [1.38, 10.75, 7.64], [12.03, 0.17, 13.29]], "Se": [[2.56, 10.03, 12.78], [3.85, 4.79, 0.48], [12.02, 10.3, 4.22], [3.95, 6.72, 3.71], [5.95, 9.69, 2.46], [7.33, 5.58, 1.38], [6.59, 11.08, 12.92], [9.28, 7.64, 12.95], [1.43, 5.39, 11.14], [12.83, 2.83, 10.58], [6.09, 13.55, 1.87], [12.84, 2.11, 0.66], [9.38, 5.79, 6.05], [3.24, 0.11, 7.47], [0.28, 12.83, 12.5], [1.85, 2.13, 12.66], [7.27, 12.97, 9.68], [7.15, 3.28, 4.2], [0.19, 12.27, 6.25], [7.42, 8.69, 6.39], [13.15, 9.41, 7.68], [13.57, 9.24, 1.08], [5.03, 7.39, 12.56], [12.61, 5.72, 8.66], [11.67, 13.32, 9.3], [1.44, 11.48, 9.88], [9.23, 9.49, 9.7], [7.84, 3.34, 8.29], [2.74, 10.15, 4.61], [4.16, 0.11, 11.44], [9.89, 11.07, 0.97], [9.43, 7.88, 2.96], [4.71, 10.19, 9.64], [8.58, 0.43, 13.18], [5.25, 5.79, 7.6], [11.07, 3.89, 3.72], [2.05, 3.5, 8.66]]}}, "density": {"method": "The volume that VASP's r²SCAN+rVV10 gave after the learned potential's quench.", "known_error": "It was about 4% under the measured density in 32 chalcogenide glasses and films.", "g_per_cm3": 4.77}, "thermal_conductivity": {"method": "Calculated by the harmonic theory of Allen and Feldman, in r²SCAN+rVV10 without spin, by our plane-wave PAW DFT code. That relaxed the cell's atoms again at its volume, to 0.003 eV/Å, and found its force constants by perturbation theory, at 300 eV and Γ. They were interpolated to 4×4×4 wavevectors, with the long-ranged forces of the Born charges. A mode's diffusivity sums its couplings to the others by the heat flux, and we gave that sum's delta function a Gaussian's standard deviation of 0.47 meV, which is four spacings of the lower half of the modes. The modes have Bose–Einstein statistics, and the structure is frozen at every temperature. Anharmonicity, the long free paths of sound waves, any electrons' heat and a film's interfaces are left out.", "known_error": "It usually reads low, and it failed its check on changes. For about 35 chalcogenide glasses and films at room temperature, it gave a median of about 0.75 of the measured value, and 0.6 to 1.15 for eight in ten. Most bulk selenides read about 0.7, as did Ge₂Sb₂Te₅, the best-measured film, while one laboratory's films and two Te-rich glasses mostly read high. It followed the changes among bulk Ge–Ga–Se glasses, but among like tellurides it did worse than assuming none. Other temperatures are unchecked, and many such glasses soften or crystallise below 600 K.", "at_300_k_w_per_m_k": 0.211, "along_x_y_and_z_at_300_k_w_per_m_k": [0.199, 0.206, 0.228], "by_temperature_w_per_m_k": {"100 K": 0.185, "150 K": 0.199, "200 K": 0.206, "250 K": 0.209, "300 K": 0.211, "400 K": 0.213, "500 K": 0.214, "600 K": 0.214}}, "dielectric_response": {"method": "Perturbation theory in r²SCAN+rVV10 by our DFT code, on one shifted k-point, with the ions' part from the harmonic modes at Γ. One soft mode can dominate that part in a cell.", "known_error": "These weren't checked against measurements, and defect levels in a quenched cell's gap can inflate them. In 99 chalcogenide cells the electronic constant was a median 6% above that of a method in VASP, and the static one 9%. In this cell, the program warned that the k-points may be too few for this response.", "electronic_dielectric_constant": 13.9, "static_dielectric_constant": 20.7, "mean_born_charges_e": {"As": -0.55, "Ge": 1.75, "Se": -1.98}}, "run_times": ["r²SCAN+rVV10 relaxation, perturbation theory with a field and Allen–Feldman sums in our DFT code (100 atoms): 959 s on 16 vCPUs (AMD EPYC)."]}